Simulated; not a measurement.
{"formula": "Ta3Rh7", "space_group": "C2/m", "property": "plasma frequency and Fermi velocity", "method": {"name": "r²SCAN", "program": "The DFT code and BoltzTraP2 26.3.1", "known_error": "In our tests on 28 metals, its plasma frequencies missed the measured ones by 13% in the median and were mostly too high, most of all in the magnets Fe and FeSn, at 1.7 and 2.6 times the measured."}, "notes": ["BoltzTraP2 interpolated the bands from 8696 irreducible k-points. The sums over the Fermi surface are at 300 K, without spin–orbit coupling. The plasma frequency is Drude's, unscreened. All electrons are taken to have one mean free path λ, which isn't calculated. Correlations that make electrons heavier are left out."], "structure": {"cell": {"a": 14.17, "b": 3.897, "c": 5.483, "beta": 103.08}, "sites": [["Ta", "2a", 0, 0, 0], ["Ta", "4i", 0.1914, 0, 0.6236], ["Rh", "2c", 0, 0, 0.5], ["Rh", "4i", 0.203, 0, 0.1201], ["Rh", "4i", 0.3976, 0, 0.6856], ["Rh", "4i", 0.4023, 0, 0.1919]], "relaxed_in": "r²SCAN", "starting_structure": "a calculated one from the Alexandria database"}, "values": {"plasma_frequency_eV": 3.81, "rms_fermi_velocity_1e5_m_per_s": 3.54, "resistivity_times_mean_free_path_1e-16_ohm_m2": 13.4, "lowest_plasma_frequency_eV": 2.96, "highest_plasma_frequency_eV": 4.22, "resistivity_times_mean_free_path_along_best_axis_1e-16_ohm_m2": 10.6, "resistivity_times_mean_free_path_along_worst_axis_1e-16_ohm_m2": 24.0}, "ground_state": {"method": "r²SCAN", "program": "dft", "energy_above_hull_meV_per_atom": 19, "magnetic_order": "none"}, "notes_on_the_results": {"notes": ["The plasma frequency is 4.22 eV along b, 4.14 at 2° from c and 2.96 at 2° from the normal to the bc plane, with a root mean square of 3.81. On their own k-mesh, these sums have 0.65 states per eV and atom at the Fermi level.", "The resistivity times λ is 10.6 × 10⁻¹⁶ Ω m² along b, 11.4 at 6° from c and 24.0 at 6° from the normal to the bc plane, with a harmonic mean of 13.4."]}, "run_times": {"this_property": ["r²SCAN single point with band energies, 21 runs (10 atoms, 336 k-points): from 11 s (bands at 164 k-points) to 31 s (bands at 966 k-points) on 16 vCPUs (AMD EPYC), summing to 6.9 min.", "BoltzTraP2, band interpolation and Boltzmann transport, 4 runs (10 atoms, 8 bands): from 4 s (164 irreducible k-points) to 63 s (3,128 irreducible k-points) on 4 vCPUs (AMD EPYC), summing to 80 s.", "BoltzTraP2, band interpolation and Boltzmann transport (10 atoms, 8 bands, 8,696 irreducible k-points): 2.6 min on 32 vCPUs (AMD EPYC).", "Together these used 3.3 vCPU-hours."]}}